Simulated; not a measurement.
{"formula": "Ti3Zn3N", "space_group": "Fd-3m", "property": "a calculation that gave no result", "of": {"calculation": "a slab", "settings": {"faces": 3, "most_electrons": 2100, "hybrid_electrons": 1200, "states": true, "thickness": 12, "hybrid": false}, "face": "(1 1 0)", "cut": "3 of 3"}, "method": {"name": "a slab, for the crystal as relaxed in r²SCAN", "program": "dft"}, "notes": ["Those differ slightly, which adds to the error of any difference between the runs, and can by itself fail a check."], "caution": "The crystal's structure or ground state is in some doubt; see the notes after the results.", "structure": {"origin_choice": 2, "cell": {"a": 11.4}, "sites": [["Ti", "48f", 0.4445, 0.125, 0.125], ["Zn", "16c", 0, 0, 0], ["Zn", "32e", 0.2089, 0.2089, 0.2089], ["N", "16d", 0.5, 0.5, 0.5]], "relaxed_in": "r²SCAN", "starting_structure": "a calculated one from the Materials Project"}, "ground_state": {"method": "r²SCAN", "program": "dft", "energy_above_hull_meV_per_atom": 0, "magnetic_order": "antiferromagnetic", "kind_of_order_is_decided_in_this_method": false}, "notes_on_the_results": {"notes": ["The slab of (1 1 0) gave no values. A run needed more time or memory than it was given.", "The remaining notes are on the crystal's structure and ground state.", "The magnetic order is undecided, since the lowest states are too close to rank with confidence. DFT often gives a metal weak moments that the real one lacks, so this one's may not be real."]}, "run_times": {"this_calculation": ["The learned potential PET-OMat, first guess at the structure, which DFT may not use (28 atoms): 9 s on 4 vCPUs (Intel Xeon).", "The learned potential PET-OMat, screening and relaxations of candidate slabs, 4 runs: from 48 s (at most 96 atoms, 1 face) to 2.0 min (at most 127 atoms, 1 face) on 16 vCPUs, summing to 6.0 min.", "r²SCAN relaxation in a fixed cell, 4 runs (spin-polarised, cell with vacuum): from 2.6 min (56 atoms, 25 k-points, 5 steps) to 12 min (84 atoms, 20 k-points, 6 steps) on 16 vCPUs (AMD EPYC), summing to 28 min.", "r²SCAN single point, 7 runs (spin-polarised): from 2.3 min (56 atoms, 49 k-points, cell with vacuum) to 10 min (28 atoms, 588 k-points) on 16 vCPUs (AMD EPYC), summing to 45 min.", "r²SCAN relaxation in a fixed cell, with its SCF unconverged, 5 runs (spin-polarised, cell with vacuum): from 31 min (56 atoms, 25 k-points) to 6.9 h (84 atoms, 20 k-points, 3 steps) on 16 vCPUs (AMD EPYC), summing to 16 h.", "r²SCAN relaxation in a fixed cell (56 atoms, 25 k-points, spin-polarised, cell with vacuum, 7 steps): 97 min on 32 vCPUs (AMD EPYC).", "r²SCAN single point (28 atoms, 595 k-points, spin-polarised): 98 min on 16 vCPUs (AMD EPYC).", "r²SCAN relaxation in a fixed cell, out of memory, 2 runs (84 atoms, 20 k-points, spin-polarised, cell with vacuum): 3 to 5 s each on 32 vCPUs (AMD EPYC).", "Together these used 359 vCPU-hours."]}}